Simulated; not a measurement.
{"formula": "Ta2NbB2", "space_group": "P4/mbm", "property": "plasma frequency and Fermi velocity", "method": {"name": "r²SCAN", "program": "The DFT code and BoltzTraP2 26.3.1", "known_error": "In our tests on 28 metals, its plasma frequencies missed the measured ones by 13% in the median and were mostly too high, most of all in the magnets Fe and FeSn, at 1.7 and 2.6 times the measured."}, "notes": ["BoltzTraP2 interpolated the bands from 399 irreducible k-points. The sums over the Fermi surface are at 300 K, without spin–orbit coupling. The plasma frequency is Drude's, unscreened. All electrons are taken to have one mean free path λ, which isn't calculated. Correlations that make electrons heavier are left out."], "structure": {"cell": {"a": 6.195, "c": 3.279}, "sites": [["Ta", "4g", 0.178, 0.678, 0], ["Nb", "2b", 0, 0, 0.5], ["B", "4h", 0.3932, 0.8932, 0.5]], "relaxed_in": "r²SCAN", "starting_structure": "a calculated one from the Open Quantum Materials Database"}, "values": {"plasma_frequency_eV": 4.7, "rms_fermi_velocity_1e5_m_per_s": 6.64, "resistivity_times_mean_free_path_1e-16_ohm_m2": 15.3, "lowest_plasma_frequency_eV": 4.32, "highest_plasma_frequency_eV": 5.39, "resistivity_times_mean_free_path_along_best_axis_1e-16_ohm_m2": 12.0, "resistivity_times_mean_free_path_along_worst_axis_1e-16_ohm_m2": 17.8}, "ground_state": {"method": "r²SCAN", "program": "dft", "energy_above_hull_meV_per_atom": 4, "magnetic_order": "none"}, "notes_on_the_results": {"notes": ["The plasma frequency is 4.32 eV in the ab plane and 5.39 along c, with a root mean square of 4.70. On their own k-mesh, these sums have 0.24 states per eV and atom at the Fermi level.", "The resistivity times λ is 17.8 × 10⁻¹⁶ Ω m² in the ab plane and 12.0 along c, with a harmonic mean of 15.3."]}, "run_times": {"this_property": ["r²SCAN single point with band energies (10 atoms, 350 k-points, bands at 74 k-points): 11 s on 4 vCPUs (AMD EPYC).", "r²SCAN single point with band energies, 4 runs (10 atoms, 350 k-points): from 7 s (bands at 165 k-points) to 10 s (bands at 320 k-points) on 16 vCPUs (AMD EPYC), summing to 33 s.", "BoltzTraP2, band interpolation and Boltzmann transport, 3 runs (10 atoms, 5 bands): from 6 s (165 irreducible k-points) to 8 s (74 irreducible k-points) on 4 vCPUs (Intel Xeon), summing to 20 s.", "Together these used 11 vCPU-minutes."]}}